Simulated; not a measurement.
{"formula": "SrNiC2", "space_group": "Amm2", "property": "band gap", "method": {"name": "HSE06, without phonons or spin–orbit coupling, but for the values that name the coupling", "program": "dft", "known_error": "In our tests on eight compounds of Cr, Fe, Co or Ni without moments, HSE06's gap was always wider than the measured one, by 0.5 to 2.3 eV, about as much as it lay above plain r²SCAN's."}, "notes": ["HSE06's band edges were sought on its k-mesh, at points where the ground state's bands lie at or near their edges, and where its own levels pointed to a narrower gap. So a place that symmetry doesn't fix is usually taken from those bands, and is only rough.", "Coordinates of k are in the reciprocal axes of the conventional cell."], "values": {"band_gap_eV": 0.61, "gap_type": "indirect", "valence_top_at": "near k = (0.5, 0.25, 0.05)", "conduction_bottom_at": "zone-boundary point k = (0.5, 0.5, 0.5)", "least_direct_gap_eV": 0.91, "least_direct_gap_at": "near k = (0.5, 0.3, 0)", "band_gap_with_spin_orbit_eV": 0.56}, "structure": {"cell": {"a": 4.01, "b": 4.573, "c": 6.119}, "sites": [["Sr", "2a", 0, 0, 0], ["Ni", "2b", 0.5, 0, 0.3805], ["C", "4e", 0.5, 0.1452, 0.6871]], "relaxed_in": "r²SCAN", "starting_structure": "a calculated one from the Alexandria database"}, "ground_state": {"method": "r²SCAN", "program": "dft", "energy_above_hull_meV_per_atom": 0, "band_gap_eV": 0.18, "magnetic_order": "none"}, "notes_on_the_results": {"notes": ["The gap with spin–orbit coupling is HSE06's, less the 0.05 eV that the coupling takes from the gap in r²SCAN on this structure."]}, "run_times": {"this_property": ["HSE06 single point with band energies, 2 runs (4 atoms, 7×7×7 k-mesh): 13 s (bands at 5 k-points) and 13 s (bands at 7 k-points) on 16 vCPUs (AMD EPYC).", "r²SCAN+SOC single point with band energies (4 atoms, 288 k-points, with a search for the band edges over many further k-points): 22 s on 4 vCPUs (AMD EPYC).", "Together these used 8.4 vCPU-minutes.", "Of these, the runs added for a study of the band edges with spin–orbit coupling (methods run: r²SCAN+SOC) used 88 vCPU-seconds.", "A calculation may also rest on runs that weren't added for it."]}}